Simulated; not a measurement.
{"property": "how strain changes a point defect's energies", "host": "B2 RuAl", "formula": "RuAl", "defect": "Ti on a site of Ru", "symbol": "Ti_Ru", "method": "Plane-wave PAW DFT, in a supercell of 128 sites with 6×6×6 k-points, Methfessel–Paxton smearing of 0.2 eV and the defect's own symmetry, at 0 K and without vibrations, dispersion or spin–orbit coupling. It started on that site and was rattled and relaxed, and no other site was searched. PBEsol relaxed the atoms to 0.005 eV/Å without strain, and to 0.01 at each strain of the series. r²SCAN and RPBE each moved the atoms again, without strain. Each method has its own lattice and elastic constants, and its cutoff's middle is 390 eV in PBEsol, 450 eV in r²SCAN and 390 eV in RPBE. Each relaxed cell was searched for lower electronic states of that symmetry. A strained one starts from the unstrained structure and magnetic order, so another form may come lower under strain. Dipoles come from the stress less the perfect supercell's, averaged over the defect's own symmetry.", "known_error": "On about 4×4×4 k-points the main method (PBEsol, or RPBE in Fe, Co and Ni) missed 63 measured volumes of solutes and vacancies in elemental metals by just over 25% of their mean size on average, with every clear sign right, which narrowly fails a mark that was set beforehand. It was worst in iron and for both vacancies that were checked, whose contractions came out about twice the measured ones. No compound was checked. The series' departures from straight lines depend on the k-mesh, and are unsure.", "definitions": "Strain and stress are positive in tension. The conventional cell's a lies along x and its b in the plane of x and y, and tensors are listed as xx, yy, zz, yz, xz and xy. The elastic dipole is minus the formation energy's slope in the strain, with the atoms' chemical potentials fixed. The relaxation volume is that energy's slope in the pressure, where 1 Å³ is 6.24 meV/GPa. It's the crystal's change of volume at a fixed number of sites. An atom's listed neighbours are only its nearest, and may leave out bonds that are over about a tenth longer. Under biaxial strain the crystal is a film on the named plane with a free face, and under uniaxial stress a bar along the named direction with free sides, both by linear elasticity.", "notes": [], "host_crystal": {"space_group": "Pm-3m", "a_b_c_Å": {"PBEsol": [2.976, 2.976, 2.976], "r²SCAN": [2.983, 2.983, 2.983], "RPBE": [3.021, 3.021, 3.021]}, "volume_per_atom_Å3": {"PBEsol": 13.18, "r²SCAN": 13.27, "RPBE": 13.79}, "bulk_modulus_GPa": {"PBEsol": 219, "r²SCAN": 221, "RPBE": 194}, "elastic_constants_in_PBEsol_GPa": {"C11": 337, "C12": 160, "C44": 136}}, "structure_in_PBEsol": {"point_group_within_0.04_Å": "m-3m", "in_words": "One Ti has 8 Al at 2.72 Å and 6 Ru at 2.85 Å, and lies on a site of Ru, which in the perfect crystal has 8 neighbours at a mean 2.58 Å.", "nearest_atoms_Å": ["Ti 0.00 0.00 0.00", "Al 1.57 1.57 1.57", "Al -1.57 1.57 1.57", "Al 1.57 1.57 -1.57", "Al -1.57 1.57 -1.57", "Al -1.57 -1.57 1.57", "Al 1.57 -1.57 1.57", "Al -1.57 -1.57 -1.57", "Al 1.57 -1.57 -1.57", "Ru 0.00 0.00 2.85", "Ru 2.85 0.00 0.00", "Ru -2.85 0.00 0.00", "Ru 0.00 0.00 -2.85", "Ru 0.00 2.85 0.00", "Ru 0.00 -2.85 0.00"]}, "Bader_charges_and_volumes_in_PBEsol": "Ti +1.07 e and 10.7 Å³; the perfect host's Al +1.95 e and 5.3 Å³; the perfect host's Ru -1.95 e and 21.1 Å³", "elastic_dipole_eV": {"PBEsol": [6.5, 6.5, 6.5, 0.0, 0.0, 0.0], "r²SCAN": [6.9, 6.9, 6.9, 0.0, 0.0, 0.0], "RPBE": [6.3, 6.3, 6.3, 0.0, 0.0, 0.0]}, "relaxation_volume_Å3": {"PBEsol": 4.7, "r²SCAN": 5.0, "RPBE": 5.2}, "slopes_of_the_formation_energy": {"meV_per_%_of_biaxial_strain": {"(0 0 1)": {"PBEsol": -68, "r²SCAN": -74, "RPBE": -67}}, "meV_per_%_of_strain_under_uniaxial_stress": {"[1 0 0]": {"PBEsol": -23, "r²SCAN": -25, "RPBE": -23}}}, "agreement_of_the_methods": "Each of the defect's volumes and slopes has 3 methods. Of the 3 that aren't close to zero, they agree on every sign, and their range is a median 10% of the largest size.", "series_in_PBEsol": {"hydrostatic_pressure": {"volume_change_%": [-1.5, 0.0, 1.5], "pressure_GPa": [3.41, 0.0, -3.17], "defect": {"change_in_formation_energy_meV": [97, 0, -97], "mean_distance_from_Ti_to_its_8_nearest_Al_Å": [2.702, 2.718, 2.734]}}, "biaxial_strain_on_(0 0 1)": {"strain_%": [-2.0, -1.0, 0.0, 1.0, 2.0], "stress_GPa": [-7.35, -3.56, 0.0, 3.35, 6.53], "volume_change_per_unit_strain": 1.05, "defect": {"change_in_formation_energy_meV": [107, 61, 0, -75, -161], "mean_distance_from_Ti_to_its_8_nearest_Al_Å": [2.694, 2.706, 2.718, 2.73, 2.743]}}, "uniaxial_stress_along_[1 0 0]": {"strain_%": [-1.0, 0.0, 1.0], "stress_GPa": [-2.4, 0.0, 2.28], "volume_change_per_unit_strain": 0.36, "defect": {"change_in_formation_energy_meV": [20, 0, -26], "mean_distance_from_Ti_to_its_8_nearest_Al_Å": [2.714, 2.718, 2.722]}}}, "run_times": ["PBEsol relaxation, in the DFT code (128 atoms): 32 s on 32 vCPUs (AMD EPYC).", "PBEsol relaxation and search for lower states of the perfect supercell, in the DFT code (128 atoms): 69 s on 32 vCPUs (AMD EPYC).", "PBEsol relaxation and search for lower states, in the DFT code (128 atoms): 273 s on 32 vCPUs (AMD EPYC).", "PBEsol relaxations and searches for lower states under strain of the perfect supercell, in the DFT code, 3 runs (128 atoms): 167 to 805 s each on 32 vCPUs (AMD EPYC).", "PBEsol relaxations and searches for lower states under strain, in the DFT code, 3 runs (128 atoms): 508 to 1,679 s each on 32 vCPUs (AMD EPYC).", "r²SCAN relaxation and search for lower states of the perfect supercell, in the DFT code (128 atoms): 114 s on 32 vCPUs (AMD EPYC).", "r²SCAN relaxation and search for lower states, in the DFT code (128 atoms): 457 s on 32 vCPUs (AMD EPYC).", "RPBE relaxation and search for lower states of the perfect supercell, in the DFT code (128 atoms): 80 s on 32 vCPUs (AMD EPYC).", "RPBE relaxation and search for lower states, in the DFT code (128 atoms): 255 s on 32 vCPUs (AMD EPYC)."]}